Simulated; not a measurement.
{"formula": "Sr3In8Al3", "space_group": "Immm", "property": "orbital make-up of the electronic states", "method": {"name": "r²SCAN, with Löwdin's projections of the states", "program": "our DFT code", "known_error": "In our tests on 61 crystals, our DFT code and VASP agreed within 0.05 eV on a centre and 1 point on a share nine times in ten, but another choice of orbitals often changes a share by 10 to 60% of itself, and typically moves a centre by 0.1 eV, or by 0.3 for an early metal's d and 0.7 for a metal's p."}, "notes": ["Our DFT code projects the states on free atoms' orbitals, made orthogonal by Löwdin's method, and our own script averages over energy, so counts and shares are approximate.", "A shell's centre is the mean energy of the middle 80% of its filled states, over all its element's atoms, and its marks are the means around their 10% and 90% points. Its count includes its share of the bonds, so a formally empty shell has one too.", "Energies are from the Fermi level, and states are counted down to −17 eV. A shell may have gaps between its marks, so its centre is a mean and needn't be a level. Weight in a distant band can pull a mark far out, and the centre too.", "Densities of states are of both spins, and are converged to about 5%, except beside narrow peaks and in dips. Those at the Fermi level are averaged over about 0.1 eV, so beside a steep edge they take in its tail.", "The rest of the states lies in shells that aren't named, such as most elements' outer s, or in no orbital, as between the atoms. Most metals' empty p shells aren't projected on, so their neighbours' counts and shares take in part of that weight.", "The empty d shell of Sr is projected on for the shares, and not for the counts.", "The d shell of Sr is wide enough to take in part of the neighbours' states, so its weight at the Fermi level can be too high.", "These states are calculated without spin–orbit coupling, which would split In 5p."], "values": {"filled_shells": {"In 5s": {"electrons_per_atom": 1.2, "centre_eV": -5.69, "lower_mark_eV": -8.6, "upper_mark_eV": -1.7}, "In 5p": {"electrons_per_atom": 2.3, "centre_eV": -2.92, "lower_mark_eV": -7.0, "upper_mark_eV": -0.6}, "Al 3p": {"electrons_per_atom": 2.1, "centre_eV": -3.28, "lower_mark_eV": -7.3, "upper_mark_eV": -0.7}}, "states_at_the_fermi_level_per_eV_per_atom": 0.38, "mean_states_per_eV_per_atom_in_ranges_from_the_fermi_level": {"−1.5 to 0 eV": 0.41, "−0.3 to 0 eV": 0.38, "0 to 0.3 eV": 0.35, "0 to 1.5 eV": 0.42}, "shares_at_the_fermi_level_percent": {"In 5p": 42, "Sr 4d": 20, "Al 3p": 14, "In 5s": 12, "the rest": 13}, "states_at_the_fermi_level_per_eV_per_atom_of_its_element": {"Sr 4d": 0.35, "In 5s": 0.079, "In 5p": 0.27, "Al 3p": 0.25}}, "structure": {"cell": {"a": 4.881, "b": 10.947, "c": 13.775}, "sites": [["Sr", "2a", 0, 0, 0], ["Sr", "4i", 0, 0, 0.3072], ["In", "8l", 0, 0.2867, 0.1362], ["In", "8l", 0, 0.3664, 0.3472], ["Al", "2d", 0.5, 0, 0.5], ["Al", "4h", 0, 0.1865, 0.5]], "relaxed_in": "r²SCAN", "starting_structure": "a calculated one from the Alexandria database"}, "ground_state": {"method": "r²SCAN", "program": "our DFT code", "energy_above_hull_meV_per_atom": 82, "magnetic_order": "none"}, "notes_on_the_results": {"notes": ["Within 1.5 eV of the Fermi level the density of states, per eV and atom and averaged over about 0.1 eV, is highest (0.53) at the upper end of that range. Within 1.5 eV of the Fermi level it is lowest (0.33) at +0.20 eV."]}, "run_times": {"this_property": ["Our DFT code, r²SCAN single point with density of states, 2 runs (14 atoms, 8×8×8 k-mesh, 15×15×15 k-mesh for the density of states): 97 to 99 s each on 16 vCPUs (AMD EPYC).", "Of these, the runs added for the analysis of the shells (methods run: r²SCAN) used 26 vCPU-minutes.", "Of these, the runs added for the analysis of the Fermi level (methods run: r²SCAN) used 26 vCPU-minutes.", "A calculation may also rest on runs that weren't added for it."]}}